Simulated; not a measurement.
{"formula": "MgCd(AsO4)F", "space_group": "C2/c", "property": "electric field gradients and quadrupole couplings", "method": {"name": "r²SCAN", "program": "dft", "known_error": "In our tests on 74 crystals, 83 quadrupole couplings of various elements lay typically 10% from the measured ones, and within 25% four times in five, though small ones can be far off."}, "notes": ["The gradients are for atoms at rest. Vzz is the tensor's principal value of largest size. A coupling is the size of eQVzz/h, for the isotope's tabulated quadrupole moment Q (Stone, IAEA, INDC(NDS)-0833, 2021). A site's number counts its element's sites in the structure's order.", "The remaining notes are on the crystal's structure and ground state.", "The gap in r²SCAN is typically 20 to 30% too narrow, by our tests."], "caution": "Some of these results are doubtful; see the notes after them.", "values": {"sites": {"Mg": {"Vzz_1e21_V_per_m2": 0.96, "asymmetry": 0.86, "isotope": "25Mg", "quadrupole_coupling_size_MHz": 4.62, "highest_NQR_line_MHz": 1.25}, "Cd": {"Vzz_1e21_V_per_m2": 13.4, "asymmetry": 0.09}, "As": {"Vzz_1e21_V_per_m2": -1.41, "asymmetry": 0.79, "Vzz_axis": "along b", "isotope": "75As", "quadrupole_coupling_size_MHz": 10.6, "highest_NQR_line_MHz": 5.85}, "O1": {"Vzz_1e21_V_per_m2": 12.4, "asymmetry": 0.26, "isotope": "17O", "quadrupole_coupling_size_MHz": 7.66, "highest_NQR_line_MHz": 2.27}, "O2": {"Vzz_1e21_V_per_m2": 11.8, "asymmetry": 0.28, "isotope": "17O", "quadrupole_coupling_size_MHz": 7.31, "highest_NQR_line_MHz": 2.16}, "F": {"Vzz_1e21_V_per_m2": -5.35, "asymmetry": 0.32}}}, "structure": {"cell": {"a": 6.608, "b": 8.859, "c": 7.118, "beta": 113.64}, "sites": [["Mg", "4a", 0, 0, 0], ["Cd", "4e", 0, 0.3354, 0.25], ["As", "4e", 0, 0.6786, 0.25], ["O", "8f", 0.1197, 0.2133, 0.6261], ["O", "8f", 0.1777, 0.4399, 0.9243], ["F", "4e", 0, 0.0834, 0.25]], "relaxed_in": "r²SCAN", "starting_structure": "a calculated one from the Open Quantum Materials Database"}, "ground_state": {"method": "r²SCAN", "program": "dft", "energy_above_hull_meV_per_atom": 0, "magnetic_order": "none"}, "notes_on_the_results": {"notes": ["By Löwdin's projections, As's p orbital along the axis of Vzz holds 0.68 electrons, and the two across it 0.68 each on average. These counts move charge from anions to cations, so they compare only between sites with like neighbours, and to about 0.03 electron. In our tests an imbalance of under 0.2 electron followed the gradient poorly.", "Where the asymmetry is near 1, Vzz's sign and axis say little."]}, "run_times": {"this_property": ["r²SCAN single point with electric field gradients (16 atoms, 245 k-points): 13 s on 16 vCPUs (Intel Xeon).", "r²SCAN single point (16 atoms, 245 k-points): 13 s on 16 vCPUs (Intel Xeon).", "Together these used 6.9 vCPU-minutes."]}}